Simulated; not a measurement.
{"formula": "Ca2RhAl3", "space_group": "P6_3/mmc", "property": "orbital make-up of the electronic states", "method": {"name": "r²SCAN, with Löwdin's projections of the states", "program": "our DFT code", "known_error": "In our tests on 61 crystals, our DFT code and VASP agreed within 0.05 eV on a centre and 1 point on a share nine times in ten, but another choice of orbitals often changes a share by 10 to 60% of itself, and typically moves a centre by 0.1 eV, or by 0.3 for an early metal's d and 0.7 for a metal's p."}, "notes": ["Our DFT code projects the states on free atoms' orbitals, made orthogonal by Löwdin's method, and our own script averages over energy, so counts and shares are approximate.", "A shell's centre is the mean energy of the middle 80% of its filled states, over all its element's atoms, and its marks are the means around their 10% and 90% points. Its count includes its share of the bonds, so a formally empty shell has one too.", "Energies are from the Fermi level, and states are counted down to −12 eV, or −17 for Al 3p. A shell may have gaps between its marks, so its centre is a mean and needn't be a level. Weight in a distant band can pull a mark far out, and the centre too.", "Densities of states are of both spins, and are converged to about 5%, except beside narrow peaks and in dips. Those at the Fermi level are averaged over about 0.1 eV, so beside a steep edge they take in its tail.", "The rest of the states lies in shells that aren't named, such as most elements' outer s, or in no orbital, as between the atoms. Most metals' empty p shells aren't projected on, so their neighbours' counts and shares take in part of that weight.", "The empty d shell of Ca is projected on for the shares, and not for the counts.", "The d shell of Ca is wide enough to take in part of the neighbours' states, so its weight at the Fermi level can be too high."], "structure": {"cell": {"a": 5.568, "c": 8.801}, "sites": [["Ca", "4f", "1/3", "2/3", 0.0551], ["Rh", "2a", 0, 0, 0], ["Al", "6h", 0.8402, 0.6804, 0.25]], "relaxed_in": "r²SCAN", "starting_structure": "a calculated one from the Open Quantum Materials Database"}, "values": {"filled_shells": {"Rh 4d": {"electrons_per_atom": 8.6, "centre_eV": -2.29, "lower_mark_eV": -3.6, "upper_mark_eV": -1.2}, "Al 3p": {"electrons_per_atom": 2.6, "centre_eV": -2.55, "lower_mark_eV": -6.1, "upper_mark_eV": -0.4}}, "states_at_the_fermi_level_per_eV_per_atom": 0.49, "mean_states_per_eV_per_atom_in_ranges_from_the_fermi_level": {"−1.5 to 0 eV": 0.52, "−0.3 to 0 eV": 0.55, "0 to 0.3 eV": 0.38, "0 to 1.5 eV": 0.38}, "shares_at_the_fermi_level_percent": {"Al 3p": 51, "Ca 3d": 24, "Rh 4d": 14, "the rest": 12}, "states_at_the_fermi_level_per_eV_per_atom_of_its_element": {"Ca 3d": 0.35, "Rh 4d": 0.4, "Al 3p": 0.5}}, "ground_state": {"method": "r²SCAN", "program": "our DFT code", "energy_above_hull_meV_per_atom": 1, "magnetic_order": "none"}, "notes_on_the_results": {"notes": ["Within 1.5 eV of the Fermi level the density of states, per eV and atom and averaged over about 0.1 eV, is highest (0.68) at the upper end of that range. Within 1.5 eV of the Fermi level it is lowest (0.16) at +0.95 eV."]}, "run_times": {"this_property": ["Our DFT code, r²SCAN single point with density of states, 2 runs (12 atoms, 256 k-points, 1,568-point k-mesh for the density of states): 13 to 15 s each on 16 vCPUs (AMD EPYC).", "Of these, the runs added for the analysis of the shells (methods run: r²SCAN) used 3.5 vCPU-minutes.", "Of these, the runs added for the analysis of the Fermi level (methods run: r²SCAN) used 4.0 vCPU-minutes.", "A calculation may also rest on runs that weren't added for it."]}}